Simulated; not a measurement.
{"material": "amorphous SiO₂/largely crystalline HfO₂ with an oxide layer of 75% Mg and 25% Ta", "family": "dipole layers between amorphous silica and largely crystalline hafnia", "design": {"dopant": "Mg", "codopant": "Ta", "share": 25}, "added_cations_1e14_per_cm2": {"Mg": 5.44, "Ta": 1.81}, "method": "Learned potentials made this structure. NEP89 quenched the two films, and PET-MAD relaxed them, and then, with every mass set to 25 u, melted the middle of the stack at 5000 K, held it at 3200 K for 4.5 ps, cooled it to 1400 K in 9 ps and then to 100 K, and relaxed it. r²SCAN at 500 eV (PAW, Γ point, dipole correction) then relaxed it for up to 12 steps, towards 0.12 eV/Å. Atoms tagged 0 stayed where the potentials put them, and those tagged 2 moved as one body. The undoped stacks' and crystalline oxides' values were calculated beforehand in the DFT code, with the same PAW files. A threshold shift is the vacuum step of a blank, which is the same stack with a layer of HfO₂, less this stack's.", "check_against_measurements": "This method missed its check: for six elements, differences between mean shifts were 0.32 V off, where 0.25 was allowed and predicting no change gives 0.44. That supports a large change's direction, and not its size. The other quantities are unchecked.", "limits": "There is no silicon channel, gate metal or fixed charge, and the layer was put at the interface by hand. The potentials have no explicit long-range electrostatics. PET-MAD's energies favour large dipoles more than r²SCAN's do, so it probably exaggerates differences between layers. The slab's free faces can set its gap. The melt's height is fixed by an assumed volume for each oxide, which the added thickness mostly repeats.", "note": "This is one small glass. Its step scatters from glass to glass by 0.6 to 1.2 V, depending on the layer, so only the mean of many is a prediction. A state's shares are as the DFT code divides it among the atoms, and another division would give other shares.", "zero_of_the_shifts": "The blank only adds HfO₂ to HfO₂, which should shift nothing, yet its vacuum step lies 0.26 ± 0.05 V from that of the stack with no layer, for an unknown cause. So the zero of these shifts is unsure by about that much, and those from the blank were mostly more negative than the measured ones.", "threshold_shift_of_all_cells_V": {"mean": -0.267, "standard_error": 0.081, "cells": 128, "mean_from_the_stack_with_no_layer": -0.003}, "r2SCAN": {"vacuum_step_hafnia_less_silica_eV": -1.881, "slab_gap_eV": 3.622, "highest_filled_state_shares": {"Si": 0.03, "O": 0.95, "Hf": 0.0, "Mg": 0.02, "Ta": 0.0}, "lowest_empty_state_shares": {"Si": 0.0, "O": 0.38, "Hf": 0.45, "Mg": 0.0, "Ta": 0.17}, "threshold_shift_V": -0.031, "largest_force_left_eV_per_angstrom": 0.062, "dopants": {"Mg": {"effective_coordination_number": 4.13, "oxygen_bond_angstrom": 2.024, "share_of_its_oxygens_on_Si": 0.5, "share_of_its_oxygens_on_Hf": 0.62}, "Ta": {"effective_coordination_number": 5.15, "oxygen_bond_angstrom": 1.962, "share_of_its_oxygens_on_Si": 0.09, "share_of_its_oxygens_on_Hf": 0.91}}, "Si_O_Si_bridges": 42, "oxygens_on_one_Si": 12, "O_O_bonds": 0}, "structure_from_the_learned_potentials": {"cell_angstrom": [10.5, 10.5, 29.0], "elements": "Si Si O O O O Si Si O Si Si Si O O Si O O O O O Si Si Si O Si Si O O Si Si O Si O O O O O Si Si O O O O O O O O O O O Si O Si O O O Si O O O Si O O O O O O O O Si Si O O O O O O O O Hf Hf O Hf Hf O O Hf O O Hf Hf O O O Hf O O O O O O O Hf O O Hf Hf Hf Hf O O Hf Hf O O O Hf Hf O O O O O O Hf O O Hf Hf O O O O Hf O O Hf O O O Hf O Hf O Mg O Ta O O O Mg Ta O Mg O O O O O O Mg Mg Mg", "tags": "0101000101110111110101010110000011101111000110111011010110100001100110101222221122222221122112121212111111122221122122211121221212122111112211111111111111111111111", "positions_angstrom": [[0.085, 1.847, 6.542], [1.0, 8.089, 9.564], [5.733, 1.923, 9.204], [3.445, 0.709, 11.5], [9.48, 2.924, 5.911], [9.494, 8.159, 6.482], [8.336, 3.964, 6.537], [2.5, 6.87, 13.872], [6.788, 7.422, 6.252], [3.29, 4.798, 11.729], [6.806, 1.898, 10.422], [5.573, 0.885, 15.414], [6.843, 3.628, 5.963], [1.868, 5.095, 11.01], [6.952, 9.593, 11.932], [1.275, 10.346, 13.398], [8.627, 6.768, 13.936], [10.404, 8.145, 12.71], [8.656, 5.58, 6.433], [10.044, 5.5, 12.104], [0.212, 9.227, 6.833], [2.77, 2.118, 11.349], [4.4, 2.756, 8.809], [6.268, 5.357, 12.852], [8.275, 7.118, 6.914], [6.886, 7.441, 9.729], [1.301, 9.073, 10.832], [4.267, 8.167, 5.47], [3.259, 9.254, 6.221], [3.869, 7.798, 8.589], [1.657, 8.867, 6.109], [5.261, 3.991, 6.224], [8.156, 10.022, 12.943], [6.959, 5.941, 10.34], [4.592, 0.825, 14.128], [4.216, 2.88, 5.599], [3.43, 5.895, 12.979], [8.341, 0.065, 14.482], [10.041, 6.659, 13.226], [7.12, 1.038, 14.916], [1.594, 2.156, 5.993], [10.28, 0.24, 6.346], [2.362, 7.375, 9.017], [5.266, 7.915, 9.553], [0.557, 0.841, 17.476], [8.092, 7.309, 8.534], [8.375, 1.772, 9.906], [3.376, 2.973, 10.053], [6.656, 3.345, 11.158], [3.715, 9.208, 7.791], [6.179, 4.916, 11.348], [7.468, 8.588, 10.75], [5.203, 6.975, 6.15], [4.603, 5.087, 10.841], [8.313, 3.641, 8.118], [5.726, 8.828, 12.739], [1.204, 9.057, 12.444], [0.012, 2.103, 8.143], [0.131, 6.734, 9.895], [4.516, 6.73, 7.589], [3.172, 1.799, 6.27], [5.078, 5.465, 5.524], [3.427, 1.845, 7.881], [1.201, 2.209, 11.598], [10.077, 3.983, 9.911], [3.462, 0.288, 5.713], [4.916, 3.97, 7.836], [5.06, 2.244, 16.108], [6.502, 0.552, 11.298], [9.313, 2.744, 9.012], [0.265, 5.251, 10.649], [0.502, 9.185, 8.451], [3.197, 7.131, 15.268], [4.309, 4.297, 21.717], [1.832, 2.542, 23.474], [4.641, 6.046, 23.528], [9.891, 2.539, 23.529], [1.832, 6.044, 23.475], [5.082, 4.748, 18.125], [9.198, 5.96, 18.243], [3.198, 9.543, 22.002], [7.081, 9.545, 23.473], [5.786, 7.792, 23.103], [0.534, 4.289, 23.104], [4.308, 0.794, 21.718], [1.781, 7.794, 21.516], [0.534, 7.79, 23.103], [0.946, 6.381, 14.202], [5.247, 7.609, 18.069], [0.537, 0.79, 23.104], [8.449, 9.542, 22.001], [10.432, 3.526, 16.548], [0.54, 2.396, 19.545], [9.561, 0.791, 21.716], [1.195, 0.161, 15.628], [7.031, 7.79, 21.516], [8.216, 9.264, 15.448], [1.832, 9.542, 23.474], [0.603, 9.71, 19.454], [7.083, 6.045, 23.476], [7.697, 6.096, 19.721], [3.084, 9.452, 19.829], [6.697, 4.135, 19.302], [2.563, 8.261, 12.984], [8.243, 2.592, 19.893], [1.837, 7.878, 19.444], [1.852, 4.222, 19.376], [3.197, 6.046, 22.002], [5.784, 0.793, 23.104], [4.64, 9.543, 23.528], [7.079, 2.542, 23.473], [7.883, 7.356, 15.677], [9.743, 9.55, 18.025], [9.892, 6.04, 23.526], [1.781, 4.293, 21.518], [3.47, 4.43, 15.452], [8.448, 2.54, 22.002], [8.448, 6.041, 22.001], [4.638, 2.546, 23.53], [8.25, 9.49, 19.846], [3.057, 2.616, 19.966], [2.705, 6.031, 19.888], [9.559, 4.289, 21.718], [8.529, 0.82, 17.97], [3.198, 2.545, 22.001], [7.031, 0.792, 21.517], [10.444, 4.706, 19.077], [5.783, 4.294, 23.105], [9.619, 2.625, 18.174], [7.028, 4.294, 21.518], [1.972, 5.468, 17.252], [1.781, 0.795, 21.517], [9.559, 7.792, 21.714], [6.778, 8.048, 19.331], [3.599, 0.729, 18.213], [9.495, 6.318, 16.337], [7.095, 0.816, 19.425], [2.42, 2.973, 17.681], [4.31, 7.795, 21.715], [9.891, 9.54, 23.528], [1.883, 0.887, 19.332], [2.9, 9.931, 16.176], [4.251, 6.173, 16.845], [5.758, 9.832, 19.09], [4.373, 2.594, 17.891], [0.104, 7.457, 18.508], [4.138, 9.508, 17.666], [3.372, 3.325, 12.495], [5.932, 6.707, 15.582], [0.267, 9.001, 16.333], [0.506, 1.681, 13.26], [1.784, 3.784, 16.173], [8.088, 7.915, 17.79], [4.141, 10.047, 12.794], [1.797, 2.224, 14.901], [5.483, 10.062, 16.414], [8.086, 4.185, 17.892], [2.873, 7.88, 17.692], [5.84, 2.328, 19.112], [9.758, 0.849, 14.635], [3.906, 2.721, 14.404], [5.482, 6.881, 13.593], [1.032, 7.149, 16.488]]}, "structure_after_r2SCAN": {"cell_angstrom": [10.5, 10.5, 29.0], "elements": "Si Si O O O O Si Si O Si Si Si O O Si O O O O O Si Si Si O Si Si O O Si Si O Si O O O O O Si Si O O O O O O O O O O O Si O Si O O O Si O O O Si O O O O O O O O Si Si O O O O O O O O Hf Hf O Hf Hf O O Hf O O Hf Hf O O O Hf O O O O O O O Hf O O Hf Hf Hf Hf O O Hf Hf O O O Hf Hf O O O O O O Hf O O Hf Hf O O O O Hf O O Hf O O O Hf O Hf O Mg O Ta O O O Mg Ta O Mg O O O O O O Mg Mg Mg", "tags": "0101000101110111110101010110000011101111000110111011010110100001100110101222221122222221122112121212111111122221122122211121221212122111112211111111111111111111111", "positions_angstrom": [[0.085, 1.847, 6.542], [0.994, 8.079, 9.543], [5.733, 1.923, 9.204], [3.4, 0.694, 11.403], [9.48, 2.924, 5.911], [9.494, 8.159, 6.482], [8.336, 3.964, 6.537], [2.481, 6.844, 13.803], [6.788, 7.422, 6.252], [3.277, 4.762, 11.654], [6.806, 1.891, 10.417], [5.522, 0.868, 15.318], [6.843, 3.628, 5.963], [1.864, 5.083, 10.935], [6.958, 9.574, 11.888], [1.221, 10.335, 13.352], [8.6, 6.75, 13.873], [10.386, 8.121, 12.673], [8.656, 5.58, 6.433], [10.058, 5.474, 12.075], [0.212, 9.227, 6.833], [2.724, 2.104, 11.286], [4.4, 2.756, 8.809], [6.232, 5.347, 12.836], [8.275, 7.118, 6.914], [6.885, 7.42, 9.716], [1.286, 9.066, 10.805], [4.267, 8.167, 5.47], [3.259, 9.254, 6.221], [3.869, 7.798, 8.589], [1.657, 8.867, 6.109], [5.261, 3.991, 6.224], [8.175, 9.994, 12.882], [6.959, 5.921, 10.327], [4.525, 0.815, 14.048], [4.216, 2.88, 5.599], [3.393, 5.87, 12.898], [8.307, 0.057, 14.411], [10.026, 6.639, 13.184], [7.059, 1.009, 14.797], [1.594, 2.156, 5.993], [10.28, 0.24, 6.346], [2.362, 7.375, 9.017], [5.261, 7.901, 9.561], [0.486, 0.87, 17.385], [8.092, 7.309, 8.534], [8.373, 1.769, 9.903], [3.352, 2.994, 10.027], [6.656, 3.328, 11.17], [3.715, 9.208, 7.791], [6.174, 4.9, 11.332], [7.478, 8.567, 10.724], [5.203, 6.975, 6.15], [4.609, 5.054, 10.799], [8.313, 3.641, 8.118], [5.731, 8.823, 12.702], [1.177, 9.042, 12.405], [0.012, 2.103, 8.143], [0.118, 6.73, 9.868], [4.516, 6.73, 7.589], [3.172, 1.799, 6.27], [5.078, 5.465, 5.524], [3.427, 1.845, 7.881], [1.155, 2.194, 11.521], [10.068, 3.98, 9.895], [3.462, 0.288, 5.713], [4.916, 3.97, 7.836], [5.034, 2.228, 16.023], [6.489, 0.536, 11.278], [9.313, 2.744, 9.012], [0.263, 5.248, 10.609], [0.502, 9.185, 8.451], [3.208, 7.12, 15.18], [4.206, 4.339, 21.616], [1.73, 2.584, 23.374], [4.539, 6.089, 23.428], [9.789, 2.582, 23.428], [1.73, 6.086, 23.374], [5.009, 4.76, 18.045], [9.134, 5.993, 18.169], [3.096, 9.586, 21.901], [6.979, 9.587, 23.372], [5.684, 7.835, 23.002], [0.432, 4.331, 23.003], [4.206, 0.837, 21.617], [1.678, 7.836, 21.415], [0.431, 7.832, 23.002], [0.928, 6.36, 14.163], [5.174, 7.63, 17.991], [0.435, 0.832, 23.003], [8.347, 9.585, 21.9], [10.376, 3.552, 16.454], [0.476, 2.44, 19.439], [9.459, 0.833, 21.616], [1.132, 0.181, 15.545], [6.929, 7.832, 21.415], [8.194, 9.266, 15.386], [1.73, 9.584, 23.374], [0.547, 9.748, 19.346], [6.98, 6.088, 23.375], [7.633, 6.127, 19.646], [3.017, 9.491, 19.736], [6.628, 4.165, 19.201], [2.529, 8.243, 12.939], [8.173, 2.631, 19.793], [1.774, 7.921, 19.346], [1.79, 4.264, 19.266], [3.095, 6.088, 21.901], [5.681, 0.835, 23.003], [4.538, 9.585, 23.427], [6.976, 2.584, 23.372], [7.85, 7.358, 15.593], [9.674, 9.582, 17.932], [9.789, 6.083, 23.425], [1.679, 4.335, 21.418], [3.426, 4.418, 15.364], [8.346, 2.582, 21.902], [8.346, 6.083, 21.9], [4.536, 2.588, 23.429], [8.178, 9.525, 19.748], [2.982, 2.66, 19.867], [2.64, 6.074, 19.798], [9.456, 4.331, 21.617], [8.464, 0.85, 17.873], [3.096, 2.587, 21.9], [6.928, 0.834, 21.416], [10.381, 4.732, 18.972], [5.681, 4.336, 23.004], [9.554, 2.666, 18.071], [6.926, 4.337, 21.418], [1.925, 5.482, 17.169], [1.679, 0.837, 21.416], [9.457, 7.834, 21.613], [6.709, 8.081, 19.23], [3.544, 0.764, 18.122], [9.459, 6.337, 16.275], [7.026, 0.852, 19.318], [2.353, 2.983, 17.577], [4.207, 7.837, 21.614], [9.789, 9.583, 23.427], [1.81, 0.935, 19.208], [2.838, 9.958, 16.103], [4.221, 6.196, 16.768], [5.702, 9.865, 18.977], [4.315, 2.616, 17.778], [0.031, 7.484, 18.448], [4.066, 9.535, 17.573], [3.321, 3.299, 12.442], [5.909, 6.696, 15.529], [0.22, 9.018, 16.262], [0.441, 1.672, 13.172], [1.726, 3.812, 16.069], [8.012, 7.928, 17.698], [4.162, 10.058, 12.673], [1.743, 2.23, 14.826], [5.424, 10.044, 16.313], [8.013, 4.223, 17.796], [2.796, 7.905, 17.596], [5.781, 2.357, 19.005], [9.705, 0.865, 14.577], [3.867, 2.713, 14.335], [5.449, 6.89, 13.536], [0.975, 7.164, 16.428]]}, "run_times": ["melt and quench of 2 cells with the learned potential PET-MAD, 64 runs (163 atoms): 2,509 to 5,820 s each on 4 vCPUs (AMD EPYC, Intel Xeon).", "r²SCAN relaxation, 128 runs (163 atoms): 96 to 949 s each on 16 vCPUs (AMD EPYC, Intel Xeon).", "HSE06 single point, 4 runs (163 atoms): 372 to 1,101 s each on 16 vCPUs (AMD EPYC, Intel Xeon)."]}